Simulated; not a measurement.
{"formula": "PbPa2Se6", "space_group": "P-31m", "property": "effective masses", "method": {"name": "r²SCAN+rVV10 without spin–orbit coupling or phonons, as the bare bands' conductivity masses, averaged over each edge's carriers at 300 K", "program": "The DFT code and BoltzTraP2 26.3.1"}, "notes": ["A carrier's mass is the harmonic mean over directions.", "The distance to the next band is the least at one k-point, among the states within 0.1 eV of the edge.", "In reality an actinide's 5f bands are much changed by spin–orbit coupling and by correlation, which are left out, so the figures for any edge that is made of them are only a rough guide.", "Coordinates of k are in the reciprocal axes of the conventional cell.", "The remaining notes are on the crystal's structure and ground state.", "Few compounds of Pa have been made, so a missing competing phase is likelier than usual.", "Without spin–orbit coupling, the gap in r²SCAN+rVV10 of a compound of Pb, Bi or Po can be far wider than the real one, as it is in PbTe and Bi₂Te₃.", "With spin–orbit coupling a gap in r²SCAN+rVV10 is usually too narrow, so it needn't be nearer the real one than the gap without."], "caution": "Some of these results are doubtful; see the notes after them.", "values": {"electron_mass_mₑ": 14, "electron_masses_by_direction_mₑ": {"in the ab plane": 15, "along c": 13}, "electron_density_of_states_mass_mₑ": 25, "effective_density_of_conduction_states_at_300_K_per_cm3": 3.2e+21, "conduction_bottom_at": "near k = (0.12, 0.12, 0)", "distance_to_the_next_conduction_band_eV": 0.0, "hole_mass_mₑ": 0.35, "hole_masses_by_direction_mₑ": {"in the ab plane": 0.37, "along c": 0.31}, "hole_density_of_states_mass_mₑ": 0.34, "effective_density_of_valence_states_at_300_K_per_cm3": 4.9e+18, "valence_top_at": "A", "distance_to_the_next_valence_band_eV": 0.65}, "structure": {"cell": {"a": 7.194, "c": 6.253}, "sites": [["Pb", "1a", 0, 0, 0], ["Pa", "2d", "1/3", "2/3", 0.5], ["Se", "6k", 0.3622, 0, 0.2548]], "relaxed_in": "r²SCAN+rVV10", "starting_structure": "a calculated one from the Alexandria database"}, "ground_state": {"method": "r²SCAN+rVV10", "program": "dft", "energy_above_hull_meV_per_atom": 43, "magnetic_order": "none"}, "notes_on_the_results": {"notes": ["HSE06 puts the conduction bottom near k = (0.25, 0.25, 0.2), so the electrons' masses may differ from these."], "on_the_method": {"known_error": "We have no test on bands as narrow as its electrons', whose masses depend strongly on the functional, and whose real carriers often hop as small polarons."}}, "run_times": {"this_property": ["r²SCAN+rVV10 single point with band energies, 3 runs (9 atoms, 96 k-points): from 10 s (bands at 1 k-point) to 14 s (bands at 37 k-points) on 4 vCPUs (AMD EPYC), summing to 36 s.", "r²SCAN+rVV10 single point with band energies, 4 runs (9 atoms, 96 k-points): from 10 s (bands at 82 k-points) to 20 s (bands at 320 k-points) on 16 vCPUs (AMD EPYC), summing to 59 s.", "BoltzTraP2, band interpolation and Boltzmann transport (9 atoms, 11 bands, 267 irreducible k-points): 21 s on 4 vCPUs (AMD EPYC).", "Together these used 20 vCPU-minutes."]}}